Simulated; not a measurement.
{"formula": "YAgO", "space_group": "P4/nmm", "property": "electric field gradients and quadrupole couplings", "method": {"name": "r²SCAN", "program": "dft", "known_error": "In our tests on 74 crystals, 83 quadrupole couplings of various elements lay typically 10% from the measured ones, and within 25% four times in five, though small ones can be far off."}, "notes": ["The gradients are for atoms at rest. Vzz is the tensor's principal value of largest size. A coupling is the size of eQVzz/h, for the isotope's tabulated quadrupole moment Q (Stone, IAEA, INDC(NDS)-0833, 2021).", "The remaining notes are on the crystal's structure and ground state.", "r²SCAN puts Cu's and Ag's filled d levels too high, so such a compound's gap is typically 0.8 to 1.5 eV too narrow, and can close."], "caution": "Some of these results are doubtful; see the notes after them.", "values": {"sites": {"Ag": {"Vzz_1e21_V_per_m2": 8.41, "asymmetry": 0.0}, "Y": {"Vzz_1e21_V_per_m2": 2.95, "asymmetry": 0.0}, "O": {"Vzz_1e21_V_per_m2": 1.18, "asymmetry": 0.0, "Vzz_axis": "along c", "isotope": "17O", "quadrupole_coupling_size_MHz": 0.727, "highest_NQR_line_MHz": 0.218}}}, "structure": {"origin_choice": 2, "cell": {"a": 3.84, "c": 7.476}, "sites": [["Ag", "2c", 0.25, 0.25, 0.4385], ["Y", "2c", 0.25, 0.25, 0.8517], ["O", "2a", 0.75, 0.25, 0]], "relaxed_in": "r²SCAN", "starting_structure": "a calculated one from the Open Quantum Materials Database"}, "ground_state": {"method": "r²SCAN", "program": "dft", "energy_above_hull_meV_per_atom": 81, "magnetic_order": "none"}, "notes_on_the_results": {"notes": ["By Löwdin's projections, O's p orbital along the axis of Vzz holds 1.66 electrons, and the two across it 1.66 each on average. These counts move charge from anions to cations, so they compare only between sites with like neighbours, and to about 0.03 electron. In our tests an imbalance of under 0.2 electron followed the gradient poorly.", "At Ag and Y, a coarser mesh of k-points may change the gradient by up to a quarter, or by 0.04 × 10²¹ V/m² where it is small."]}, "run_times": {"this_property": ["r²SCAN single point with electric field gradients (6 atoms, 3,584 k-points): 7 s on 16 vCPUs (AMD EPYC).", "r²SCAN single point with electric field gradients (6 atoms, 1,690 k-points): 18 s on 4 vCPUs (Intel Xeon).", "r²SCAN single point (6 atoms, 810 k-points): 9 s on 4 vCPUs (AMD EPYC).", "Together these used 3.7 vCPU-minutes."]}}